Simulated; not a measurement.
{"formula": "AgMg2NpO6", "space_group": "R3", "property": "orbital make-up of the electronic states", "method": {"name": "r²SCAN, with Löwdin's projections of the states", "program": "our DFT code", "known_error": "In our tests on 61 crystals, our DFT code and VASP agreed within 0.05 eV on a centre and 1 point on a share nine times in ten, but another choice of orbitals often changes a share by 10 to 60% of itself, and typically moves a centre by 0.1 eV, or by 0.3 for an early metal's d and 0.7 for a metal's p."}, "notes": ["Our DFT code projects the states on free atoms' orbitals, made orthogonal by Löwdin's method, and our own script averages over energy, so counts and shares are approximate.", "A shell's centre is the mean energy of the middle 80% of its filled states, over all its element's atoms, and its marks are the means around their 10% and 90% points. Its count includes its share of the bonds, so a formally empty shell has one too.", "What a shell has below the lowest energy that is counted, as in the 2s bands of N, O and F, is left out, so its count can be short.", "Energies are from the valence-band top, and states are counted down to −12 eV. A shell may have gaps between its marks, so its centre is a mean and needn't be a level. Weight in a distant band can pull a mark far out, and the centre too.", "In reality the 5f states of Np are much changed by spin–orbit coupling and by correlation, which are left out, so their figures are only a rough guide.", "The shares of the highest filled and the lowest empty state are means over any states that are degenerate with them. Those within 0.3 eV can differ, since a flatter band nearby can outweigh that state.", "The rest of the states lies in shells that aren't named, such as most elements' outer s, or in no orbital, as between the atoms. Most metals' empty p shells aren't projected on, so their neighbours' counts and shares take in part of that weight.", "The d shell of Np is wide enough to take in part of the neighbours' states, so its weight in the filled states can be too high.", "The remaining notes are on the crystal's structure and ground state.", "Where empty 5f levels set the gap, that in r²SCAN can be far narrower than a hybrid functional's, and we haven't tested it against measurement.", "With spin–orbit coupling a gap in r²SCAN is usually too narrow, so it needn't be nearer the real one than the gap without."], "structure": {"cell": {"a": 5.402, "c": 14.611}, "sites": [["Ag", "3a", 0, 0, 0], ["Mg", "3a", 0, 0, 0.2087], ["Mg", "3a", 0, 0, 0.7267], ["Np", "3a", 0, 0, 0.5223], ["O", "9b", 0.0049, 0.3406, 0.7898], ["O", "9b", 0.0764, 0.7155, 0.2781]], "relaxed_in": "r²SCAN", "starting_structure": "a calculated one from the Alexandria database"}, "values": {"filled_shells": {"Ag 4d": {"electrons_per_atom": 9.8, "centre_eV": -1.69, "lower_mark_eV": -3.8, "upper_mark_eV": -0.2}, "Np 6d": {"electrons_per_atom": 1.7, "centre_eV": -4.43, "lower_mark_eV": -5.3, "upper_mark_eV": -2.4}, "Np 5f": {"electrons_per_atom": 3.5, "centre_eV": -2.5, "lower_mark_eV": -4.2, "upper_mark_eV": -0.4}, "O 2p": {"electrons_per_atom": 4.8, "centre_eV": -2.99, "lower_mark_eV": -4.9, "upper_mark_eV": -1.1}}, "shares_within_0.3_eV_of_the_valence_band_top_percent": {"Ag 4d": 47, "O 2p": 37, "Np 5f": 12, "Np 6d": 1, "the rest": 3}, "shares_within_0.3_eV_of_the_conduction_band_bottom_percent": {"Np 5f": 94, "O 2p": 4, "Ag 4d": 1, "the rest": 1}, "shares_of_the_highest_filled_state_percent": {"Ag 4d": 43, "O 2p": 39, "Np 5f": 13, "Np 6d": 1, "the rest": 4}, "shares_of_the_lowest_empty_state_percent": {"Np 5f": 98, "O 2p": 1, "the rest": 1}}, "ground_state": {"method": "r²SCAN", "program": "our DFT code", "energy_above_hull_meV_per_atom": 93, "magnetic_order": "none"}, "run_times": {"this_property": ["Our DFT code, r²SCAN single point with density of states (10 atoms, 7×7×7 k-mesh, 13×13×13 k-mesh for the density of states): 40 s on 16 vCPUs (Intel Xeon)."]}}